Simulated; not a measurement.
{"formula": "Na6Cl5F", "space_group": "C2/m", "property": "electric field gradients and quadrupole couplings", "method": {"name": "r²SCAN", "program": "dft", "known_error": "In our tests on 74 crystals, 83 quadrupole couplings of various elements lay typically 10% from the measured ones, and within 25% four times in five, though small ones can be far off."}, "notes": ["The gradients are for atoms at rest. Vzz is the tensor's principal value of largest size. A coupling is the size of eQVzz/h, for the isotope's tabulated quadrupole moment Q (Stone, IAEA, INDC(NDS)-0833, 2021). A site's number counts its element's sites in the structure's order.", "The remaining notes are on the crystal's structure and ground state.", "The gap of a halide in r²SCAN is typically 25 to 35% too narrow, by our tests."], "caution": "Some of these results are doubtful; see the notes after them.", "values": {"sites": {"Na1": {"Vzz_1e21_V_per_m2": 0.37, "asymmetry": 0.24, "isotope": "23Na", "quadrupole_coupling_size_MHz": 0.923, "highest_NQR_line_MHz": 0.466}, "Na2": {"Vzz_1e21_V_per_m2": 0.44, "asymmetry": 0.12, "isotope": "23Na", "quadrupole_coupling_size_MHz": 1.12, "highest_NQR_line_MHz": 0.561}, "Cl1": {"Vzz_1e21_V_per_m2": 1.87, "asymmetry": 0.56, "Vzz_axis": "at 41° to its shortest bond (to Na)", "isotope": "35Cl", "quadrupole_coupling_size_MHz": 3.7, "highest_NQR_line_MHz": 1.94}, "Cl2": {"Vzz_1e21_V_per_m2": 1.24, "asymmetry": 0.95, "Vzz_axis": "at 39° to its shortest bond (to Na)", "isotope": "35Cl", "quadrupole_coupling_size_MHz": 2.46, "highest_NQR_line_MHz": 1.4}, "Cl3": {"Vzz_1e21_V_per_m2": -1.82, "asymmetry": 0.01, "Vzz_axis": "at 57° to its shortest bond (to Na)", "isotope": "35Cl", "quadrupole_coupling_size_MHz": 3.59, "highest_NQR_line_MHz": 1.79}, "F": {"Vzz_1e21_V_per_m2": 0.027, "asymmetry": 1.0}}}, "structure": {"cell": {"a": 6.701, "b": 11.607, "c": 6.678, "beta": 109.54}, "sites": [["Na", "4i", 0.2735, 0, 0.7312], ["Na", "8j", 0.2337, 0.3458, 0.7375], ["Cl", "2a", 0, 0, 0], ["Cl", "4g", 0, 0.3322, 0], ["Cl", "4h", 0, 0.167, 0.5], ["F", "2d", 0, 0.5, 0.5]], "relaxed_in": "r²SCAN", "starting_structure": "a calculated one from the Alexandria database"}, "ground_state": {"method": "r²SCAN", "program": "dft", "energy_above_hull_meV_per_atom": 43, "magnetic_order": "none"}, "notes_on_the_results": {"notes": ["By Löwdin's projections, Cl1's p orbital along the axis of Vzz holds 1.91 electrons, and the two across it 1.93 each on average; Cl2's p orbital along the axis of Vzz holds 1.92 electrons, and the two across it 1.93 each on average; Cl3's p orbital along the axis of Vzz holds 1.94 electrons, and the two across it 1.92 each on average. These counts move charge from anions to cations, so they compare only between sites with like neighbours, and to about 0.03 electron. In our tests an imbalance of under 0.2 electron followed the gradient poorly.", "Where the asymmetry is near 1, Vzz's sign and axis say little."]}, "run_times": {"this_property": ["r²SCAN single point with electric field gradients (12 atoms, 180 k-points): 21 s on 4 vCPUs (Intel Xeon).", "r²SCAN single point (12 atoms, 180 k-points): 31 s on 4 vCPUs (Intel Xeon).", "Together these used 3.5 vCPU-minutes."]}}